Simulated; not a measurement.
{"property": "XPS core-level shifts at a defect", "host": "wurtzite ZnO", "formula": "ZnO", "space_group": "P6_3mc", "defect": "a vacancy of O", "symbol": "v_O(+2)", "charge": 2, "series": ["Core-level shifts of the host's atoms around native defects in wurtzite ZnO"], "method": "Every value is calculated by DFT, and not measured, in the plane-wave PAW program VASP 6.6.1. The cell has 140 sites, on a lattice from r²SCAN in our DFT code, with one mean-value k-point, a cutoff of 410 eV, a finer grid for the density than usual and the PAW files O and Zn. The start is the lowest state of this charge in an earlier search of many sites, shapes and spins, in r²SCAN and HSE06. Its relaxation is in the meta-GGA r²SCAN, as a closed shell. That state's bonds, charges and core levels are used to choose at most three atoms, within 5.5 Å of the defect. On that structure, r²SCAN, the screened hybrid HSE06 and the GGA PBEsol give each one's binding energy as the difference of two total energies (ΔSCF), without and with a whole core hole. Its electron leaves the cell, the valence electrons relax, and the atoms and the other core electrons are held. The hole has no spin, and there is no spin–orbit coupling. Such an energy holds a constant of the PAW file, so only its shift is given, from a reference in the same supercell. Our own code aligns each cell with the perfect one by its far atoms' core levels, and takes out the potential of a charged defect's images, as Kumagai and Oba's point charges (Phys. Rev. B 89, 195205) in the crystal's calculated static permittivity. Bader charges are from critic2, with the smooth valence density summed in the whole density's basins, so they can differ from all-electron ones. The warm-ups start from neutral atoms' density, which in a charged cell draws a harmless warning from VASP's mixer (BRMIX).", "definitions": "A positive shift is to a higher binding energy. It's that between two peaks of one sample, with one Fermi level, in the limit of few defects. A defect that moves the Fermi level also moves all the peaks together, which isn't counted. A charged defect's own potential is counted, with no screening by free carriers or by a nearby defect of the other sign. The initial-state part is from the Kohn–Sham core level in the ground state, and the screening part is the rest, which is negative where the electrons screen the hole better than at the reference. The final state is the one that an SCF with a closed shell reached, and there are no satellites, widths or intensities. Few atoms lie beside a dilute defect, so a shift doesn't show that its peak could be seen. A small v is a vacancy.", "lab_check": "This method missed its lab check, whose mark was a mean miss of 25%. On 36 shifts of a host's atom with one or two known bonds changed, r²SCAN's mean miss was 0.63 eV, or 56% of the measured shifts' mean size (59% in HSE06 and 52% in PBEsol). Of the 34 that were measured at 0.3 eV or more, it gave 33 the right sign and 1 almost no shift, but it gave the smaller shift of Si–H in silicon the wrong sign. All are lines of O, C, Si, Ge or As, so no metal's line was checked, and none was measured at a lone defect in a bulk crystal. They are of the same bond at a surface, at an interface or in a film, where its strain, screening and charge differ. Our shift was too large in 13 of the 14 where our defect was charged (mostly O–H), and too small in 15 of the 22 where it was neutral. On 6 shifts between two forms of a guest, mostly in heavily doped or implanted samples, r²SCAN's mean miss was 2.55 eV (89%), with every sign right. Most of that miss is from two shifts in SiO₂ between forms of opposite charge, which it made about 2.5 times too large.", "known_error": "In our tests in r²SCAN, a cell about twice as large moved 35 shifts at 16 charged defects by a mean 0.02 eV (1.5% of their mean size) and at most 0.08, and 12 shifts at 6 neutral ones by a mean 0.04 eV (6%) and at most 0.15, at a deep defect in silicon. A cutoff of 600 eV with harder PAW files for the light elements moved 20 shifts by a mean 0.01 eV (0.7%). Like atoms' core levels in the perfect cells differ by up to 0.04 eV, and mostly by under 0.01, so a shift of under 0.1 eV means little. Searching 61 defects again, with three times the random moves, found a lower state at 7 of their 183 stable charges (4%).", "lines": [{"line": "Zn 2p", "atom": "Zn1", "which": "the Zn whose bonds the defect changes most, or one of several such, which is on or near a site of its own, 2.4 Å from the nearest part of the defect", "neighbours_in_r²SCAN": "3 O at 1.89 to 1.90 Å", "Bader_charge_in_r²SCAN_e": 1.2, "against": "the line of Zn in the perfect crystal", "shift_eV": {"r²SCAN": 1.69, "HSE06": 1.81, "PBEsol": 1.6}, "agreement_between_methods": "The three methods agree on the sign. They span 0.21 eV, or 12% of their mean size.", "parts_in_r²SCAN_eV": {"initial_state": 1.93, "screening": -0.24}, "alignment_and_images_included_in_r²SCAN_eV": 0.66, "reference_sites_in_r²SCAN": [{"neighbours": "4 O at 1.97 to 1.98 Å", "Bader_charge_e": 1.27}]}, {"line": "O 1s", "atom": "O7", "which": "of the O at and around the defect, the one with the largest initial-state shift, which is on or near a site of its own, 3.2 Å from the nearest part of the defect", "neighbours_in_r²SCAN": "4 Zn at 1.90 to 2.01 Å", "Bader_charge_in_r²SCAN_e": -1.26, "against": "the line of O in the perfect crystal", "shift_eV": {"r²SCAN": 0.99, "HSE06": 1.04, "PBEsol": 0.95}, "agreement_between_methods": "The three methods agree on the sign. They span 0.09 eV, or 9% of their mean size.", "parts_in_r²SCAN_eV": {"initial_state": 1.03, "screening": -0.04}, "alignment_and_images_included_in_r²SCAN_eV": 0.65, "reference_sites_in_r²SCAN": [{"neighbours": "4 Zn at 1.97 to 1.98 Å", "Bader_charge_e": -1.27}]}], "structure_in_r²SCAN": {"shape": "A 4-fold site of O is empty.", "largest_force_eV_per_Å": 0.02, "triplet_above_the_closed_shell_at_this_structure_and_k_point_eV": 1.91, "nearest_and_most_shifted_atoms": {"columns": "atom, x, y and z (Å from the defect's middle), Bader charge (e), and initial-state shift (eV; O 1s and Zn 2p) from its own site in the perfect crystal, or for one of the defect's own atoms from its reference", "rows": ["Zn1 -1.987 1.154 0.767 +1.20 +1.93", "Zn2 0.002 -2.303 0.758 +1.20 +1.92", "Zn3 1.992 1.157 0.768 +1.20 +1.92", "Zn4 0.001 -0.001 -2.513 +1.22 +1.69", "O5 -0.001 -1.865 2.605 -1.26 +1.03", "O6 1.616 0.940 2.616 -1.26 +1.03", "O7 -1.617 0.940 2.616 -1.26 +1.03", "O8 1.641 0.951 -2.608 -1.26 +0.96", "O9 -1.641 0.951 -2.608 -1.26 +0.95", "O10 0.002 -1.898 -2.613 -1.26 +0.96", "Zn11 -0.003 0.001 3.235 +1.29 +0.80", "O12 -3.242 -0.018 -0.017 -1.26 +1.01", "O13 3.244 -0.018 -0.015 -1.26 +1.01", "O14 -1.642 -2.807 -0.024 -1.25 +1.00", "O15 1.644 -2.808 -0.024 -1.25 +1.00", "O16 1.607 2.829 -0.018 -1.25 +1.00"]}, "primitive_cell_Å": ["3.2354 0.0000 0.0000", "-1.6177 2.8020 0.0000", "0.0000 0.0000 5.2115"], "supercell_matrix": [[2, 4, -1], [1, -3, -1], [-4, -3, -1]], "nearest_image_Å": 12.4}, "run_times": ["r²SCAN relaxation in VASP, with core levels and a triplet's single point (139 atoms): 581 s on 16 vCPUs (Intel Xeon).", "r²SCAN relaxation of the perfect cell in VASP, with core levels (140 atoms): 606 s on 16 vCPUs (AMD EPYC).", "r²SCAN single point in VASP, and its Bader charges in critic2, 2 runs (139 to 140 atoms): 434 to 525 s each on 16 vCPUs (AMD EPYC).", "r²SCAN single points without a core hole and with each, in VASP, from a semilocal warm-up, 3 runs (139 to 140 atoms): 648 to 909 s each on 16 vCPUs (AMD EPYC).", "HSE06 single point without a core hole, in VASP, from a semilocal warm-up, 2 runs (139 to 140 atoms): 999 to 1,883 s each on 16 vCPUs (AMD EPYC, Intel Xeon).", "HSE06 single point with a core hole, in VASP, from a semilocal warm-up, 4 runs (139 to 140 atoms): 1,057 to 2,142 s each on 16 vCPUs (AMD EPYC, Intel Xeon).", "PBEsol single points without a core hole and with each, in VASP, from a semilocal warm-up, 3 runs (139 to 140 atoms): 512 to 644 s each on 16 vCPUs (AMD EPYC).", "PBEsol single point without a core hole, in VASP, from a semilocal warm-up (140 atoms): 241 s on 16 vCPUs (AMD EPYC)."]}